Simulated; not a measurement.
{"formula": "(NH4)2Cu(PO3F)2·2H2O", "space_group": "C2/m", "property": "effective masses", "method": {"name": "r²SCAN+rVV10 without spin–orbit coupling or phonons, as the bare bands' conductivity masses, averaged over each edge's carriers at 300 K", "program": "The DFT code and BoltzTraP2 26.3.1", "known_error": "We have no test on magnets or on bands as narrow as its electrons' and holes', whose masses depend strongly on the functional, and whose real carriers often hop as small polarons."}, "notes": ["A carrier's mass is the harmonic mean over directions.", "The distance to the next band is the least at one k-point, among the states within 0.1 eV of the edge.", "The moments are held in their order, which a real crystal may have lost at 300 K. Another order, even of nearly the same energy, can halve or double a heavy mass.", "Values are capped at 50 mₑ. A heavier mass is only rough, and the interpolation's noise can make it far too light.", "The remaining notes are on the crystal's structure and ground state.", "r²SCAN binds monovalent Cu in oxides too weakly against divalent Cu and the metal, by about 0.1 eV for each Cu atom in our test against measurement. So it makes Cu₂O unstable against CuO and Cu, though the real one is stable.", "Without a U, the gap in r²SCAN+rVV10 of a compound with moments on an open d shell can be several times too narrow.", "r²SCAN+rVV10 can choose the wrong magnetic order, or give one to a crystal that really has none."], "caution": "Some of these results are doubtful; see the notes after them.", "structure": {"cell": {"a": 13.264, "b": 5.172, "c": 7.395, "beta": 114.7}, "sites": [["N", "4i", 0.3324, 0, 0.2268], ["H", "4i", 0.2474, 0, 0.1773], ["H", "4i", 0.3688, 0, 0.3815], ["H", "8j", 0.0235, 0.1508, 0.3566], ["H", "8j", 0.1427, 0.3413, 0.8262], ["Cu", "2a", 0, 0, 0], ["P", "4i", 0.3672, 0, 0.7745], ["O", "4i", 0.0219, 0, 0.7058], ["O", "4i", 0.4289, 0, 0.6431], ["O", "8j", 0.1202, 0.2575, 0.1021], ["F", "4i", 0.2391, 0, 0.627]], "relaxed_in": "r²SCAN+rVV10", "starting_structure": "a measured one from the Crystallography Open Database"}, "values": {"electron_mass_mₑ": 25, "electron_masses_by_direction_mₑ": {"along b": 8.4, "at 13° from [101]": "over 50", "at 21° from [10−1]": "over 50"}, "electron_density_of_states_mass_mₑ": 18, "effective_density_of_conduction_states_at_300_K_per_cm3": 2e+21, "distance_to_the_next_conduction_band_of_its_spin_eV": 2.66, "hole_mass_mₑ": 20, "hole_masses_by_direction_mₑ": {"along c": 8.2, "along b": 41, "normal to the bc plane": "over 50"}, "hole_density_of_states_mass_mₑ": 14, "effective_density_of_valence_states_at_300_K_per_cm3": 1.3e+21, "distance_to_the_next_valence_band_of_its_spin_eV": 0.66}, "ground_state": {"method": "r²SCAN+rVV10", "program": "dft", "energy_above_hull_meV_per_atom": 12, "magnetic_order": "antiferromagnetic"}, "notes_on_the_results": {"notes": ["Electrons: 8.44 mₑ along b, 2700 at 13° from [101] and 7900 at 21° from [10−1], with a harmonic mean of 25.2. Their density-of-states mass, with all bands and valleys, is 18.3 mₑ. At the edge's own wavevector, the next band of its spin lies 3.93 eV higher. Among the states within 0.1 eV of the edge, that vertical distance falls to about 2.66 eV.", "Holes: 8.19 mₑ along c, 40.6 along b and 2200 normal to the bc plane, with a harmonic mean of 20.4. Their density-of-states mass, with all bands and valleys, is 13.6 mₑ. At the edge's own wavevector, the next band of its spin lies 0.79 eV lower. Among the states within 0.1 eV of the edge, that vertical distance falls to about 0.66 eV.", "The gap of these bands, 1.24 eV, is well under HSE06's, 4.31, but HSE06 can overstate the gaps of such compounds, so either may be the nearer.", "The magnetic cell is twice as large as the crystal's primitive cell. That folds the bands, so the next band can be the same one, brought from another wavevector."]}, "run_times": {"this_property": ["r²SCAN+rVV10 single point with band energies, 4 runs (54 atoms, 96 k-points, spin-polarised): from 43 s (bands at 62 k-points) to 1.9 min (bands at 320 k-points) on 16 vCPUs (AMD EPYC), summing to 6.2 min.", "BoltzTraP2, band interpolation and Boltzmann transport (54 atoms, 4 bands, 273 irreducible k-points): 2 s on 4 vCPUs (AMD EPYC).", "Together these used 1.7 vCPU-hours."]}}